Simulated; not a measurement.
{"series": "The residual resistivity of CoSi2 (fluorite) with vacancies on sites of Co", "what_changes": "their number", "about": "These values are gathered from the members' own records, and the series may have further members that aren't given here. A pair of members is compared in the methods that have both. The methods disagree on it if two put it in opposite orders, each by more than any stated margin, and it's otherwise too close to tell if one is within that margin. Signs are counted likewise. A percentage is null where the mean size is within the margin. Agreement between methods doesn't show that they're right.", "quantities": [{"quantity": "the residual resistivity, in µΩ·cm", "methods_and_checks": ["The Kubo–Greenwood formula on plane-wave DFT in VASP, with our own extrapolation from an added scattering rate η to none, in three random supercells of about 200 sites, with their atoms at rest after relaxations by a learned potential and then PBEsol. The cells' scatter leaves a value unsure by several per cent or more, in all the methods alike, so close members' order is unsure. We didn't calculate whether a crystal would hold so much disorder. We compared about 680 of our results with about 3 defects for each 100 sites, in PBEsol, with the dilute limit by another method and program, which they needn't match exactly. In hosts with ample carriers, about 530 defects with no spin gave a median of 0.99 times that limit, with four fifths between 0.78 and 1.22 times, and all between 0.3 and 2.5. Another 70 weak scatterers, whose limit is under 5 µΩ·cm, gave 0.8 to 2.3 times, and 34 that were run with spin 0.2 to 1.9. In semimetals and other hosts with few carriers, 46 gave 0.1 to 3.3 times. That leaves out the cases that we call unresolved and ten whose guests lay in another place, and no larger amount was compared. The functionals share these errors, so their spread is no bound on them. This method narrowly passed its lab check on crystals. r²SCAN (or PBEsol, for three with moments) was off by a factor of 1.32 on average, where our limit for passing is 1.35, against the measured residual resistivities of 21 crystals with 2 to 26% of vacancies or solutes. It gave 0.6 to 1.3 times the measured value, but 3.5 times for one nitride whose perfect crystal is unstable. It put in the right order all ten pairs that differ only in amount, and whose measured values differ by over 20%. None had interstitials or exchanged atoms, and none was of NiAl, TiN, Ru, Mo, Rh or Ir."], "members": [{"member": "2.9 for each 100 of all its sites, which is 9% of its Co sites", "r²SCAN": 27.4, "PBEsol": 25.5, "LDA": 25.3}, {"member": "5.8 for each 100 of all its sites, which is 17% of its Co sites", "r²SCAN": 55.0, "PBEsol": 51.7, "LDA": 51.4}, {"member": "12.1 for each 100 of all its sites, which is 36% of its Co sites", "r²SCAN": 104.0, "PBEsol": 98.3, "LDA": 98.0}], "agreement": {"margin": 2.0, "all methods": {"on_each_member's_sign": {"agree": 3, "disagree": 0}, "on_each_pair's_order": {"agree": 3, "disagree": 0}}, "PBEsol against r²SCAN": {"on_each_member's_sign": {"agree": 3, "disagree": 0}, "on_each_pair's_order": {"agree": 3, "disagree": 0}, "mean_difference": -3.63, "mean_absolute_difference_as_percent_of_the_mean_size": 5.8, "mean_absolute_difference_in_changes_between_members_as_percent_of_their_mean_size": 5.0}, "LDA against r²SCAN": {"on_each_member's_sign": {"agree": 3, "disagree": 0}, "on_each_pair's_order": {"agree": 3, "disagree": 0}, "mean_difference": -3.9, "mean_absolute_difference_as_percent_of_the_mean_size": 6.3, "mean_absolute_difference_in_changes_between_members_as_percent_of_their_mean_size": 5.1}}}]}